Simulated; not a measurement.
{"formula": "HfZrON2", "space_group": "I4mm", "property": "band gap", "method": {"name": "HSE06, without phonons or spin–orbit coupling, but for the values that name the coupling", "program": "dft", "known_error": "In our tests on 150 semiconductors to which it gave 1 to 4 eV, HSE06 missed the measured gap by 0.3 eV on average, and was up to about 1 eV too narrow in ionic ones."}, "notes": ["HSE06's band edges were sought on its k-mesh, at points where the ground state's bands lie at or near their edges, and where its own levels pointed to a narrower gap. So a place that symmetry doesn't fix is usually taken from those bands, and is only rough.", "The change that spin–orbit coupling makes to the gap is from HSE06 made self-consistent with it.", "Coordinates of k are in the reciprocal axes of the conventional cell."], "values": {"band_gap_eV": 2.84, "gap_type": "indirect", "valence_top_at": "near k = (0.25, 0.25, 1)", "conduction_bottom_at": "Γ", "least_direct_gap_eV": 3.19, "least_direct_gap_at": "Γ", "band_gap_with_spin_orbit_eV": 2.85, "least_direct_gap_with_spin_orbit_eV": 3.12}, "structure": {"cell": {"a": 4.001, "c": 10.955}, "sites": [["Hf", "2a", 0, 0, 0], ["Zr", "2a", 0, 0, 0.3565], ["O", "2a", 0, 0, 0.1773], ["N", "4b", 0, 0.5, 0.4302]], "relaxed_in": "r²SCAN", "starting_structure": "a calculated one from the Open Quantum Materials Database"}, "ground_state": {"method": "r²SCAN", "program": "dft", "energy_above_hull_meV_per_atom": 50, "band_gap_eV": 2.17, "band_gap_with_spin_orbit_eV": 2.18, "magnetic_order": "none"}, "notes_on_the_results": {"notes": ["The remaining notes are on the crystal's structure and ground state.", "The crystal's relaxation began in space group Cm with 5 atoms in the primitive cell, and ended within 0.03 Å of the higher symmetry of space group I4mm."]}, "run_times": {"this_property": ["HSE06 single point with band energies, 2 runs (5 atoms): 12 s (75 k-points, bands at 1 k-point) and 21 s (147 k-points, bands at 6 k-points) on 16 vCPUs (AMD EPYC).", "HSE06+SOC single point with band energies (5 atoms, 75 k-points, bands at 1 k-point): 89 s on 16 vCPUs (AMD EPYC).", "Together these used 33 vCPU-minutes."]}}